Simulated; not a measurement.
{"formula": "Dy3CoGaSe7", "space_group": "P6_3", "property": "phonon spectrum", "method": {"name": "harmonic phonons by finite displacements in r²SCAN", "program": "Our DFT code for the forces and phonopy 4.13 for the interpolation, with our own scripts for the force constants and sums", "known_error": "In our tests of r²SCAN on magnetic insulators, mostly with a U, the highest optical frequency at Γ, without any longitudinal shift, was typically 1% from the measured one and at worst 35% (17 crystals), and the entropy, which lacks the spins' part, up to 22% too low (4)."}, "notes": ["The force constants are from frozen waves at 8 distinct wavevectors, on a superlattice that is at least 12 Å across.", "Its magnetic state has less symmetry than its space group, as has any distortion that comes with it, which can split modes, and where it makes two kinds of one named point, the softer is listed.", "The LO–TO splitting is from Born charges and ε∞ found by perturbation theory in our DFT code with PBEsol+U, on the crystal as relaxed in PBEsol+U, with a U of 3.32 eV on Co, so the longitudinal modes and the highest frequency are less sure than the rest.", "The optical frequencies at Γ are without the shift of the longitudinal modes.", "The sums over the modes are given whether or not the crystal survives to each temperature, and leave out anharmonicity, thermal expansion and the spins' part.", "The sums also lack the part of the 4f electrons that are held in the core.", "An instability between the calculated wavevectors could be missed, as could a weak one to a uniform strain.", "The Debye temperature is that of a Debye spectrum with the same mean frequency, and can lie far from the usual one, which rests on the sound waves.", "The dispersion's lines are in the reciprocal axes of the conventional cell, and run from Γ up to the wave that doubles the primitive cell. A point with * is interpolated, which is least sure for the lowest branches, and can make a real mode imaginary. At ζ = 0 the longitudinal modes have their shift for that direction. The moments make some equivalent directions unlike. Each line is only one of those, and its indices don't say which.", "Our tests of these vibrations against measurement had no crystal with a partly filled 4f shell in the core.", "The remaining notes are on the crystal's structure and ground state.", "Dy is calculated as trivalent, with its 4f electrons held in the core, so their moment and levels are left out. Its PAW file is pslibrary's, regenerated with an added f projector that was set by agreement with VASP.", "r²SCAN can choose the wrong magnetic order, or give one to a crystal that really has none."], "caution": "The crystal's structure or ground state is in some doubt; see the notes after the results.", "structure": {"cell": {"a": 10.004, "c": 6.445}, "sites": [["Dy", "6c", 0.1577, 0.3764, 0], ["Co", "2a", 0, 0, 0.331], ["Ga", "2b", "1/3", "2/3", 0.4226], ["Se", "2b", "1/3", "2/3", 0.7919], ["Se", "6c", 0.085, 0.5651, 0.2653], ["Se", "6c", 0.1053, 0.2383, 0.5927]], "relaxed_in": "r²SCAN", "starting_structure": "a calculated one from the Materials Project"}, "values": {"has_imaginary_modes": false, "highest_frequency_cm-1": 278, "optical_frequencies_at_gamma_cm-1": [40, 55, 56, 59, 66, 67, 71, 71, 72, 75, 76, 76, 77, 78, 82, 84, 89, 90, 94, 95, 95, 99, 106, 109, 109, 109, 117, 125, 126, 128, 128, 132, 134, 137, 138, 141, 142, 142, 144, 147, 150, 151, 152, 154, 154, 157, 157, 158, 159, 163, 163, 163, 169, 172, 175, 176, 176, 181, 185, 186, 188, 210, 214, 252, 253, 260, 260, 271, 273], "highest_longitudinal_frequency_at_gamma_cm-1": 278, "frequencies_at_zone_boundary_cm-1": {"M": [33, 35, 39, 39, 52, 56, 57, 60, 61, 61, 65, 70, 72, 75, 79, 80, 82, 83, 87, 91, 92, 93, 93, 96, 102, 103, 109, 112, 116, 120, 120, 122, 128, 130, 131, 132, 135, 136, 140, 140, 143, 145, 146, 150, 152, 152, 153, 155, 156, 158, 160, 161, 162, 164, 167, 172, 174, 177, 182, 182, 186, 189, 189, 194, 210, 211, 252, 259, 260, 262, 272, 272], "L": [44, 44, 51, 51, 55, 55, 56, 56, 62, 62, 65, 65, 73, 73, 79, 79, 84, 84, 87, 87, 90, 90, 95, 95, 98, 98, 106, 106, 119, 119, 125, 125, 126, 126, 132, 132, 134, 134, 141, 141, 145, 145, 149, 149, 151, 151, 153, 153, 159, 159, 161, 161, 168, 168, 169, 169, 174, 174, 176, 176, 185, 185, 190, 190, 215, 215, 256, 256, 257, 257, 276, 276], "A": [44, 44, 46, 46, 52, 52, 53, 53, 54, 54, 74, 74, 77, 77, 80, 80, 85, 85, 87, 87, 92, 92, 96, 96, 97, 97, 100, 100, 111, 111, 123, 123, 128, 128, 135, 135, 136, 136, 142, 142, 149, 149, 152, 152, 152, 152, 155, 155, 157, 157, 160, 160, 167, 167, 170, 170, 173, 173, 174, 174, 183, 183, 192, 192, 215, 215, 256, 256, 256, 256, 277, 277]}, "dispersion_cm-1": {"(ζ, 0, 0)": {"ζ = 0": [0, 0, 0, 40, 55, 56, 59, 66, 67, 71, 71, 72, 75, 76, 76, 77, 78, 82, 84, 89, 90, 94, 95, 99, 99, 106, 109, 109, 109, 117, 125, 126, 128, 131, 132, 134, 139, 141, 142, 142, 144, 144, 147, 151, 151, 152, 154, 157, 157, 158, 159, 159, 163, 163, 163, 172, 175, 176, 176, 181, 185, 186, 188, 194, 210, 214, 252, 259, 260, 260, 271, 273], "ζ = 1/4*": [20, 21, 33, 41, 54, 54, 57, 58, 62, 66, 70, 70, 74, 76, 78, 79, 81, 84, 86, 91, 91, 93, 95, 98, 100, 104, 110, 111, 113, 119, 120, 124, 128, 130, 132, 134, 136, 138, 141, 142, 142, 145, 148, 150, 150, 152, 155, 156, 156, 158, 160, 160, 163, 164, 165, 172, 174, 177, 178, 182, 185, 187, 189, 193, 210, 212, 252, 259, 260, 261, 271, 273], "ζ = 1/2": [33, 35, 39, 39, 52, 56, 57, 60, 61, 61, 65, 70, 72, 75, 79, 80, 82, 83, 87, 91, 92, 93, 93, 96, 102, 103, 109, 112, 116, 120, 120, 122, 128, 130, 131, 132, 135, 136, 140, 140, 143, 145, 146, 150, 152, 152, 153, 155, 156, 158, 160, 161, 162, 164, 167, 172, 174, 177, 182, 182, 186, 189, 189, 194, 210, 211, 252, 259, 260, 262, 272, 272]}, "(ζ, ζ, 0)": {"ζ = 0": [0, 0, 0, 40, 55, 56, 59, 66, 67, 71, 71, 72, 75, 76, 77, 77, 78, 82, 84, 89, 90, 94, 95, 99, 99, 106, 109, 109, 109, 117, 125, 126, 128, 130, 132, 134, 138, 141, 142, 142, 144, 144, 147, 150, 151, 152, 154, 155, 157, 158, 159, 163, 163, 163, 163, 171, 175, 176, 176, 181, 185, 186, 188, 193, 210, 214, 252, 259, 260, 260, 271, 273], "ζ = 1/3*": [37, 40, 40, 43, 48, 49, 57, 57, 62, 65, 66, 66, 76, 77, 78, 80, 82, 83, 85, 91, 91, 93, 97, 99, 102, 103, 103, 112, 116, 118, 124, 125, 125, 128, 131, 132, 134, 136, 137, 142, 143, 148, 148, 149, 150, 151, 155, 155, 156, 157, 158, 163, 164, 164, 168, 172, 174, 180, 181, 181, 186, 190, 191, 191, 210, 211, 253, 259, 260, 262, 272, 272], "ζ = 1/2": [33, 34, 39, 39, 53, 56, 58, 60, 61, 62, 65, 70, 71, 75, 78, 79, 80, 83, 90, 90, 93, 93, 94, 98, 101, 102, 110, 110, 120, 120, 121, 122, 127, 129, 130, 130, 135, 137, 138, 143, 144, 146, 146, 149, 151, 152, 152, 155, 156, 158, 159, 162, 164, 164, 166, 174, 174, 178, 180, 182, 186, 189, 189, 194, 210, 211, 253, 258, 260, 261, 272, 272]}, "(0, 0, ζ)": {"ζ = 0": [0, 0, 0, 40, 55, 56, 59, 66, 67, 71, 71, 72, 75, 76, 76, 77, 78, 82, 84, 89, 90, 94, 95, 95, 99, 106, 109, 109, 110, 119, 126, 128, 128, 132, 133, 135, 137, 139, 142, 142, 144, 145, 149, 150, 152, 154, 154, 157, 157, 157, 158, 163, 163, 163, 165, 169, 172, 175, 176, 181, 185, 186, 188, 190, 212, 214, 252, 253, 260, 260, 273, 278], "ζ = 1/4*": [26, 27, 43, 48, 51, 54, 56, 59, 59, 63, 64, 70, 75, 77, 77, 79, 83, 84, 87, 89, 92, 94, 96, 97, 98, 100, 106, 109, 110, 113, 121, 129, 131, 132, 133, 134, 135, 137, 138, 141, 145, 147, 147, 147, 153, 154, 155, 156, 159, 159, 161, 162, 163, 164, 169, 170, 172, 172, 178, 183, 183, 183, 188, 191, 214, 214, 253, 254, 258, 259, 274, 278], "ζ = 1/2": [44, 44, 46, 46, 52, 52, 53, 53, 54, 54, 74, 74, 77, 77, 80, 80, 85, 85, 87, 87, 92, 92, 96, 96, 97, 97, 100, 100, 111, 111, 123, 123, 128, 128, 135, 135, 136, 136, 142, 142, 149, 149, 152, 152, 152, 152, 155, 155, 157, 157, 160, 160, 167, 167, 170, 170, 173, 173, 174, 174, 183, 183, 192, 192, 215, 215, 256, 256, 256, 256, 277, 277]}}, "density_of_states": {"bin_width_cm-1": 20, "percent_of_modes": [0, 2, 9, 11, 13, 7, 12, 17, 12, 7, 3, 0, 5, 3]}, "mean_frequency_cm-1": 133, "mean_frequency_by_element_cm-1": {"Dy": 92, "Co": 129, "Ga": 186, "Se": 144}, "debye_temperature_of_the_mean_frequency_K": 256, "widest_gap_cm-1": 37, "branch_groups": [{"branches": 64, "range_cm-1": [0, 195], "kinetic_energy_percent": {"Se": 58, "Dy": 28}}, {"branches": 2, "range_cm-1": [210, 215], "kinetic_energy_percent": {"Se": 97}}, {"branches": 4, "range_cm-1": [252, 262], "kinetic_energy_percent": {"Ga": 51, "Se": 48}}, {"branches": 2, "range_cm-1": [271, 278], "kinetic_energy_percent": {"Ga": 56, "Se": 43}}], "zero_point_energy_meV_per_atom": 24.8, "vibrational_free_energy_meV_per_atom": {"50 K": 24, "100 K": 18, "200 K": -6, "298 K": -41, "600 K": -194, "1000 K": -455}, "vibrational_entropy_J_per_K_mol_atoms": {"50 K": 5.5, "100 K": 15.4, "200 K": 29.9, "298 K": 39.3, "600 K": 56.3, "1000 K": 69.0}, "isochoric_heat_capacity_J_per_K_mol_atoms": {"50 K": 10.0, "100 K": 18.3, "200 K": 22.9, "298 K": 24.0, "600 K": 24.7, "1000 K": 24.9}, "isochoric_specific_heat_at_298_K_J_per_g_K": 0.246, "mean_on_site_force_constant_N_per_m": {"Dy": 99, "Co": 64, "Ga": 172, "Se": 109}, "rms_displacement_along_one_axis_at_298_K_Å": {"Dy": 0.1, "Co": 0.109, "Ga": 0.094, "Se": 0.095}, "rms_displacement_along_one_axis_at_0_K_Å": {"Dy": 0.037, "Co": 0.05, "Ga": 0.042, "Se": 0.042}, "rms_displacement_by_axis_at_298_K_Å": {"Dy": {"c": 0.099, "perpendicular to c": 0.101}, "Co": {"c": 0.108, "perpendicular to c": 0.109}, "Ga": {"c": 0.085, "perpendicular to c": 0.099}, "Se": {"c": 0.094, "perpendicular to c": 0.095}}}, "ground_state": {"method": "r²SCAN", "program": "our DFT code", "energy_above_hull_meV_per_atom": 42, "magnetic_order_without_4f_moments": "antiferromagnetic"}, "notes_on_the_results": {"notes": ["The zone's boundary is listed only where a wave doubles the cell. The softest mode there has 56% of its kinetic energy on Dy and 37% on Se, and moves the atoms mostly perpendicular to c. Dy moves furthest.", "The forces are those of its calculated antiferromagnetic order at 0 K.", "The remaining notes are on the crystal's structure and ground state.", "In its magnetic order, a distortion shifts atoms by up to 0.06 Å, which is averaged out in the structure that is given.", "Without a U, the gap in r²SCAN of a compound with moments on an open d shell can be several times too narrow."]}, "run_times": {"this_property": ["Our DFT code, r²SCAN single point, 109 runs (48 atoms, 64 k-points, spin-polarised): 4.7 to 31 min each on 16 vCPUs (Intel Xeon), summing to 20 h.", "Our DFT code, r²SCAN single point, 216 runs (96 atoms, 32 k-points, spin-polarised): 5.0 to 27 min each on 32 vCPUs, summing to 40 h.", "Our DFT code, PBEsol+U single point, 4 runs (48 atoms, spin-polarised): from 2.9 min (12 k-points) to 17 min (40 k-points) on 16 vCPUs (Intel Xeon), summing to 41 min.", "Our DFT code, PBEsol+U search for the lowest filling of the orbitals (48 atoms, 4 k-points, spin-polarised, light settings): 6.0 min on 16 vCPUs (Intel Xeon).", "Our DFT code, PBEsol+U relaxation (48 atoms, 12 k-points, spin-polarised, 9 steps): 29 min on 16 vCPUs (Intel Xeon).", "Our DFT code, PBEsol+U single point with band energies (48 atoms, 40 k-points, bands at 45 k-points, spin-polarised): 15 min on 32 vCPUs (Intel Xeon).", "Our DFT code, PBEsol+U single point with band energies, 2 runs (48 atoms, 40 k-points, spin-polarised): 19 min (bands at 18 k-points) and 26 min (bands at 29 k-points) on 16 vCPUs (Intel Xeon).", "Our DFT code, PBEsol+U DFPT permittivity and Born charges with their ground state (48 atoms, 24 k-points, spin-polarised): 2.4 h on 32 vCPUs (Intel Xeon).", "phonopy, phonon spectrum and thermal properties from given force constants (24 atoms): 5 s on 4 vCPUs (AMD EPYC).", "phonopy, phonon density of states from given force constants (24 atoms): 3 s on 4 vCPUs (AMD EPYC).", "phonopy, phonon dispersion from given force constants (24 atoms): 2 s on 4 vCPUs (AMD EPYC).", "Together these used 1713 vCPU-hours."]}}